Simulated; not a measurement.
{"formula": "Pd3Cu5Au3", "space_group": "Cm", "property": "relaxed structure and formation energy", "method": {"name": "r²SCAN", "program": "dft", "known_error": "On alloys and other crystals with few anions or none in our tests, it missed measured formation enthalpies by 0.05 eV per atom and volumes by 1.5% on average. Its competing phases and elements may have used any of our builds. Put on one zero, their energies agreed within 0.13 meV per atom in nine of ten, but about one magnetic run in fifty ended in another state."}, "notes": ["A learned potential took the relaxation's first steps, and DFT finished it. No distortion of lower symmetry was looked for, except any that an order of spins or orbitals brings, so the crystal may be unstable against one.", "The values with spin–orbit coupling rest on a further run, with no atom moved. All the others leave it out.", "The hull is built from a list of measured and predicted phases of these elements, in the same method. Most of those were relaxed by a learned potential and then loosely by DFT, which in a few left the potential's cell as it was.", "In our tests the cohesive energies of 22 transition metals missed by 0.4 eV per atom on average, and a compound carries its elements' errors in proportion.", "The states at the Fermi level are averaged over about 0.1 eV.", "A label such as Pd1 counts that element's sites, in the structure's order.", "The formation energy is relative to fcc Pd (ferromagnetic in r²SCAN, unlike the real metal; the moments lower that metal by about 10 meV per Pd atom), fcc Cu and fcc Au.", "Our list of phases has no other structure of this formula, so none was compared."], "values": {"formation_energy_eV_per_atom": -0.102, "energy_above_hull_meV_per_atom": 38, "cohesive_energy_eV_per_atom": 3.92, "band_gap_eV": 0.0, "states_at_fermi_level_per_eV_per_atom": 0.28, "unenhanced_sommerfeld_coefficient_mJ_per_K2_per_mol_of_atoms": 0.66, "density_g_per_cm3": 13.09, "volume_Å3_per_atom": 14.16, "magnetic_order": "none", "formation_energy_with_spin_orbit_eV_per_atom": -0.109, "band_gap_with_spin_orbit_eV": 0.0, "states_at_fermi_level_with_spin_orbit_per_eV_per_atom": 0.29, "dimensions_of_bonding": 3, "is_polar": true, "nearest_neighbours_Å": {"Cu–Au": 2.61, "Pd–Cu": 2.61}, "neighbours": {"Pd1": "7 Cu at 2.66 to 2.74 Å, 3 Au (1 at 2.69 and 2 at 2.75 Å) and 2 Pd at 2.73 Å [cuboctahedron]", "Pd2": "7 Cu at 2.67 to 2.76 Å and 5 Au (1 at 2.68, 2 at 2.74 and 2 at 2.77 Å) [cuboctahedron]", "Pd3": "6 Cu at 2.61 to 2.86 Å, 2 Pd at 2.73 Å and 4 Au (2 at 2.74 and 2 at 2.80 Å) [cuboctahedron]", "Cu1": "4 Pd (2 at 2.61, 1 at 2.68 and 1 at 2.73 Å), 3 Au (2 at 2.63 and 1 at 2.69 Å) and 5 Cu (1 at 2.72, 2 at 2.73 and 2 at 2.74 Å) [cuboctahedron]", "Cu2": "4 Au (2 at 2.66 and 2 at 2.68 Å), 4 Cu (2 at 2.69, 1 at 2.71 and 1 at 2.72 Å) and 4 Pd (2 at 2.74, 1 at 2.76 and 1 at 2.81 Å) [cuboctahedron]", "Cu3": "4 Pd (2 at 2.68, 1 at 2.76 and 1 at 2.86 Å), 2 Cu at 2.71 and 2.72 Å and 6 Au (2 at 2.74 and 4 at 2.77 Å) [cuboctahedron]", "Cu4": "5 Pd (1 at 2.62, 2 at 2.66 and 2 at 2.67 Å), 4 Cu (1 at 2.70, 1 at 2.72 and 2 at 2.73 Å) and 3 Au (2 at 2.71 and 1 at 2.74 Å) [cuboctahedron]", "Cu5": "4 Au (1 at 2.61, 1 at 2.66 and 2 at 2.67 Å), 5 Cu (2 at 2.69, 1 at 2.70 and 2 at 2.74 Å) and 3 Pd (1 at 2.69 and 2 at 2.71 Å) [cuboctahedron]", "Au1": "7 Cu at 2.67 to 2.74 Å, 4 Pd (1 at 2.68, 1 at 2.69 and 2 at 2.74 Å) and 1 Au at 2.80 Å [cuboctahedron]", "Au2": "8 Cu at 2.61 to 2.77 Å, 3 Pd (1 at 2.75 and 2 at 2.77 Å) and 1 Au at 2.89 Å [cuboctahedron]", "Au3": "5 Cu (1 at 2.66, 2 at 2.68 and 2 at 2.77 Å), 5 Pd (2 at 2.74, 1 at 2.75 and 2 at 2.80 Å) and 2 Au at 2.80 and 2.89 Å [cuboctahedron]"}, "lowest_mixture_of_other_formulas": [{"formula": "PdCu2Au", "space_group": "I4/mmm", "share_of_atoms": 0.818, "formation_energy_eV_per_atom": -0.14, "structure_is_from": "OQMD"}, {"formula": "Pd3Cu2Au3", "space_group": "Immm", "share_of_atoms": 0.182, "formation_energy_eV_per_atom": -0.138, "structure_is_from": "OQMD"}], "energy_above_that_mixture_meV_per_atom": 38}, "structure": {"cell": {"a": 13.879, "b": 3.81, "c": 6.127, "beta": 105.93}, "sites": [["Pd", "2a", 0, 0, 0], ["Pd", "2a", 0.2669, 0, 0.3464], ["Pd", "2a", 0.5515, 0, 0.7338], ["Cu", "2a", 0.1796, 0, 0.8983], ["Cu", "2a", 0.3605, 0, 0.807], ["Cu", "2a", 0.4516, 0, 0.2592], ["Cu", "2a", 0.6333, 0, 0.1728], ["Cu", "2a", 0.726, 0, 0.622], ["Au", "2a", 0.0915, 0, 0.4488], ["Au", "2a", 0.8106, 0, 0.0588], ["Au", "2a", 0.9052, 0, 0.5422]], "relaxed_in": "r²SCAN", "before_relaxation": {"source": "a calculated one from the Alexandria database", "space_group": "Cm", "cell": {"a": 14.029, "b": 3.871, "c": 6.183, "beta": 105.74}, "sites": [["Pd", "2a", 0, 0, 0], ["Pd", "2a", 0.2674, 0, 0.3475], ["Pd", "2a", 0.5509, 0, 0.7334], ["Cu", "2a", 0.1796, 0, 0.8994], ["Cu", "2a", 0.3606, 0, 0.8076], ["Cu", "2a", 0.4522, 0, 0.2603], ["Cu", "2a", 0.6334, 0, 0.1729], ["Cu", "2a", 0.7257, 0, 0.6221], ["Au", "2a", 0.0917, 0, 0.4495], ["Au", "2a", 0.811, 0, 0.0604], ["Au", "2a", 0.9053, 0, 0.5426]]}}, "notes_on_the_results": {"notes": ["No lower state came from starting with parallel spins.", "Its electrons could fill whole bands, but these overlap the next by at least 1.41 eV."]}, "run_times": {"relaxation_and_ground_state": ["The learned potential PET-MAD, first guess at the structure, which DFT may not use (11 atoms): 15 s on 4 vCPUs (Intel Xeon).", "r²SCAN single point, 2 runs (11 atoms): 18 s (225 k-points, light settings) and 23 s (72 k-points, spin-polarised) on 4 vCPUs (AMD EPYC).", "r²SCAN single point, 3 runs (11 atoms): from 9 s (225 k-points, spin-polarised, light settings) to 19 s (600 k-points) on 16 vCPUs (AMD EPYC), summing to 40 s.", "r²SCAN relaxation (11 atoms, 240 k-points, 5 steps): 15 s on 16 vCPUs (AMD EPYC).", "r²SCAN single point with band energies (11 atoms, 336 k-points, bands at 404 k-points): 39 s on 16 vCPUs (AMD EPYC).", "r²SCAN single point with density of states (11 atoms, 135 k-points, 1,080-point k-mesh for the density of states): 22 s on 16 vCPUs (AMD EPYC).", "r²SCAN+SOC single point with density of states (11 atoms, 135 k-points, 1,080-point k-mesh for the density of states): 88 s on 16 vCPUs (AMD EPYC).", "Together these used 58 vCPU-minutes."]}}